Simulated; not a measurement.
{"formula": "ZnAlON", "space_group": "Pmc2_1", "property": "point defect", "of": {"defect": "C on O's site"}, "method": {"name": "HSE06 supercell at one k-point, with the atoms held where r²SCAN left them after a search in PBEsol, and corrected for its size", "program": "VASP 6.6.1, with our DFT code for the band gap and the permittivities, and pydefect 0.10.1 for the correction"}, "notes": ["Charges from +2 to −2 were calculated, in a supercell of 64 atoms whose images lie 9.8 Å apart. There, at one mean-value k-point, away from Γ, VASP relaxed 17 defect structures with PBEsol, and then, with r²SCAN, the best at each charge that the defect held. A relaxation stops, often at its first step in the second functional, once it is predicted to gain under 4 meV more in the first or 8 meV in the second, and that gain is counted. One that runs out of steps may have up to 50 meV left. The size correction (after Kumagai and Oba) uses a static permittivity of 8.4 to 10.0 by axis.", "Each charge's spin was chosen at a k-point that splits degenerate levels, and in PBEsol unless another came close there, so a higher one may be the true one. Only the nearest neighbours are listed, so longer bonds may be left out.", "The remaining notes are on the crystal's structure and ground state.", "The gap of an oxide of Zn, Cd, In or tetravalent Sn in r²SCAN is often half the real one."], "caution": "Some of these results are doubtful; see the notes after them.", "structure": {"cell": {"a": 3.146, "b": 5.514, "c": 5.084}, "sites": [["Zn", "2a", 0, 0.1504, 0], ["Al", "2b", 0.5, 0.3352, 0.4872], ["O", "2b", 0.5, 0.3609, 0.8456], ["N", "2a", 0, 0.1899, 0.3849]], "relaxed_in": "r²SCAN", "starting_structure": "a calculated one from the Open Quantum Materials Database"}, "values": {"host_band_gap_eV": 3.44, "stable_charges": [1, 0, -1, -2], "transition_levels": [{"charges": "+1/0", "above_valence_band_eV": 0.64, "below_conduction_band_eV": 2.8}, {"charges": "0/-1", "above_valence_band_eV": 1.55, "below_conduction_band_eV": 1.89}, {"charges": "-1/-2", "above_valence_band_eV": 2.88, "below_conduction_band_eV": 0.56}]}, "ground_state": {"method": "r²SCAN", "program": "our DFT code", "energy_above_hull_meV_per_atom": 0, "magnetic_order": "none"}, "notes_on_the_results": {"notes": ["VASP then ran HSE06 on five of the defect's structures and on the perfect cell, with the atoms held. Those are the states that were stable in r²SCAN or might become so, and the hybrid hasn't tested any other charge. The valence-band top is the perfect cell's highest level, moved by r²SCAN's step from its k-point to the true top, and the gap of 3.4 eV is HSE06's by our DFT code.", "As the Fermi level rises through the gap, the defect's charge goes from +1 to 0, then −1, then −2. (+1/0) lies 0.64 eV above the valence-band top and 2.80 eV below the conduction-band bottom. (0/−1) lies 1.55 eV above the valence-band top and 1.89 eV below the conduction-band bottom. (−1/−2) lies 2.88 eV above the valence-band top and 0.56 eV below the conduction-band bottom.", "Counting from the valence-band top, the study from r²SCAN's energies, in the same gap, has (+1/0) at 0.97 eV; (0/−1) at 1.75 eV; (−1/−2) at 3.03 eV.", "At a charge of −2, it has 2 Al at 1.86 Å and 2 Zn at 1.93 Å, where O had 2 Al at 1.83 Å and 2 Zn at 2.11 Å. At a charge of −1, with one unpaired electron and 47% of the atoms' spin on one C, it has 2 Al at 1.90 Å and 2 Zn at 1.99 Å, where O had 2 Al at 1.83 Å and 2 Zn at 2.11 Å. At a charge of 0, with two unpaired electrons and 48% of the atoms' spin on one C, it has 2 Al at 1.94 to 2.02 Å and 2 Zn at 2.05 Å, where O had 2 Al at 1.83 Å and 2 Zn at 2.11 Å. At a charge of +1, with three unpaired electrons and 48% of the atoms' spin on one C, it has 2 Al at 2.05 Å and 2 Zn at 2.06 Å, where O had 2 Al at 1.83 Å and 2 Zn at 2.11 Å.", "HSE06 often makes so wide a gap too narrow, by a few tenths of an eV or, in the widest, by over 2 eV, so levels may lie further from one edge or both than is given, and one just inside the true gap may be missed."], "on_the_method": {"known_error": "Only two deep acceptors' levels were checked, which were 0.06 and 0.13 eV deeper than measured."}}, "run_times": {"this_property": ["Our DFT code, r²SCAN single point (8 atoms, 108 k-points): 6 s on 4 vCPUs (AMD EPYC).", "Our DFT code, HSE06 single point with band energies (8 atoms, 108 k-points, bands at 4 k-points): 34 s on 16 vCPUs (AMD EPYC).", "Our DFT code, r²SCAN single point with band energies (8 atoms, 250 k-points, bands at 4 k-points): 9 s on 4 vCPUs (AMD EPYC).", "Our DFT code, r²SCAN DFPT Γ-point phonons, permittivity and Born charges with their ground state (8 atoms, 168 k-points, further k-points of its own for the field's response): 18 s on 16 vCPUs (AMD EPYC).", "pydefect, finite-size charge corrections, 26 runs: 2 to 4 s each on 4 vCPUs (AMD EPYC), summing to 59 s.", "Its runs, timed or not, include those on the perfect crystal, and the semilocal search for the defect's structures."]}}